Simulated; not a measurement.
{"formula": "Zr2Ni", "space_group": "I4/mcm", "property": "sound speeds, the Debye temperature, and rough estimates of the thermal conductivity", "method": {"name": "Christoffel's equation for sound, starting from the crystal as relaxed in r²SCAN+D3", "program": "dft", "run_in": "r²SCAN+D3", "by_quantity": ["Debye temperature, longitudinal speed of sound, transverse speed of sound: r²SCAN+D3, from the elastic constants"], "in_general": "The elastic constants, from strained cells in the ground state's own method, give the speeds and the Debye temperature. Cahill's model gives the conductivity of a glass, and Slack's formula a rough one for the crystal, with no scattering calculated and the anharmonicity guessed from Poisson's ratio. In our test on 51 measured crystals, with r²SCAN's elastic constants, Slack's was typically off by a factor of 2.6, either way. The ground state's own program gives the stresses. Our own scripts fit the elastic constants to them, and apply the published formulas."}, "values": {"longitudinal_sound_speed_of_a_polycrystal_in_km/s": 4.52, "shear_sound_speed_of_a_polycrystal_in_km/s": 1.58, "Debye_mean_of_the_sound_speeds_in_km/s": 1.72, "highest_sound_speed_in_any_direction_in_km/s": 4.82, "lowest_sound_speed_in_any_direction_in_km/s": 0.77, "acoustic_impedance_of_a_polycrystal_in_MRayl": 33.5, "Debye_temperature_from_the_elastic_constants_in_K": 195, "least_lattice_thermal_conductivity_at_300_K_by_Cahill's_model_in_W/(m_K)": 0.58, "lattice_thermal_conductivity_at_300_K_by_Slack's_formula_in_W/(m_K)": null}, "structure": {"cell": {"a": 6.443, "c": 5.199}, "sites": [["Zr", "8h", 0.1639, 0.6639, 0], ["Ni", "4a", 0, 0, 0.25]], "relaxed_in": "r²SCAN+D3", "starting_structure": "a measured one from the Crystallography Open Database"}, "notes_on_the_results": {"notes": ["Sound, from the elastic constants by the DFT code's r²SCAN+D3: in a polycrystal 4.52 km/s lengthwise and 1.58 in shear, from a bulk modulus of 127 GPa, a shear modulus of 18.5 GPa and a density of 7.42 g/cm³. Its acoustic impedance is 33.5 MRayl.", "The three waves' speeds in km/s are 4.82, 1.87 and 0.77 along a; 4.75, 1.87 and 1.87 along c. Over all directions they range from 0.77 to 4.82.", "Debye temperature: 195 K, from a mean speed of 1.72 km/s, which is over the single crystal's directions and weights the slowest waves most.", "Cahill's model gives 0.58 W/(m K) at 300 K for the conductivity that its lattice would have as a glass, which is roughly the least that it could have.", "In r²SCAN+D3 it is a metal, whose electrons carry and scatter heat, so Slack's estimate is left out."]}, "run_times": {"this_calculation": ["r²SCAN+D3 relaxation in a fixed cell for the elastic constants, 4 runs (6 atoms, 13×13×13 k-mesh): from 65 s (4 steps) to 2.8 min (5 steps) on 16 vCPUs (AMD EPYC), summing to 7.9 min."]}}